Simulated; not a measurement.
{"material": "HfO2 with Si on 3.12% of the cation sites and uncompensated vacancies on 1.56% of the O sites, stress-free", "wanted": "its permittivity, stiffness and piezoelectric constants", "series": ["HfO2 with 1 Si on cation sites and n uncompensated anion vacancies, in a cell of 32 formula units, stress-free: the number n changes", "Fluorite oxides with 1 Si on cation sites and 1 uncompensated anion vacancy, in a cell of 32 formula units, stress-free: the host changes", "HfO2 with 1 X on cation sites and 1 uncompensated anion vacancy, in a cell of 32 formula units, stress-free: the element X changes", "HfO2 with n Si on cation sites and 1 uncompensated anion vacancy, in a cell of 32 formula units, stress-free: the number n changes"], "method": "Plane-wave PAW DFT in our DFT code, at 0 K, in a neutral periodic cell of 32 formula units, Hf31SiO63, with a smooth cutoff centred at 570 eV (510 in HSE06). Structures were searched with the learned potential PET-MAD, and relaxed on the forces of r²SCAN+rVV10. The cations are in one fixed quasi-random arrangement. Vacancies and guest anions are on the lowest sites that a search of each stress-free phase found. The search for the tetragonal phase leans against forms in which Hf and Zr lose their eighth bond, so such a form can lie lower. The cell's edges are relaxed and its angles held, but for the monoclinic one. Values in r²SCAN, PBEsol, LDA and HSE06 are each relaxed again in that functional, on its own lattice. Gaps are between the last filled and the first empty level on four k-points that include Γ, after a search for lower electronic states. Optical permittivities and Born charges are by perturbation theory, on k-points that our DFT code refines. The ions' harmonic response, the stiffness and the Berry phases are by finite differences on the k-point (¼, ¼, ¼), and in HSE06 on those four points.", "definitions": "Permittivities are relative and at fixed strain, stiffnesses are at fixed field, and piezoelectric constants are the proper ones. All are those of one domain, with no part from moving walls, hopping defects or a change of phase. Axes 1, 2 and 3 are x, y and z, which lie along or near each cell's a, b and c. In the polar phase a is the long axis, and c points along the polarisation as counted from the fluorite structure. The tetragonal phase has a cell like the fluorite's, and its fourfold axis is that of its largest shift, which is usually a. d33f is along c, with the plane across it clamped. A mean is a third of the trace. The effective polar frequency is that at which one vibration with all the Born charges' strength would give the ions' part of the permittivity. The shifts are means along axis 3, for a field or a strain along it, and linearity is tested only there. Coordinations are Hoppe's effective ones.", "known_errors": ["Mean errors of r²SCAN+rVV10 against measurements at room temperature, with marks that were set beforehand: monoclinic and polar fluorites' static permittivity, 17% on 4 values (mark 25%); bulk yttria-stabilised zirconia's static permittivity, 21% on 4 values (mark 20%) and 44% on 1 change with doping, which misses; doped tetragonal and cubic films' static permittivity, 41% on 6 values (mark 25%), which misses; yttria-stabilised zirconia's optical permittivity, 9% on 1 value (mark 10%).", "For HfO2 and its alloys alone, the sizes were off by these amounts: static permittivity −31 to +145% (8 values).", "For ZrO2 and its alloys alone, the sizes were off by these amounts: static permittivity −11 to +27% (6 values); optical permittivity +9% (1 value).", "Laboratories differ by up to about half on these permittivities. Stiffnesses, piezoelectric constants, strained films and uncompensated vacancies weren't checked against measurements.", "Against denser k-meshes, in one or two doped cells, the semilocal permittivities, stiffnesses and e33 moved by 0.2% at most, and the shears' e by under 2%, but the one k-point splits tetragonal HfO2's two equal principal values by up to 6%.", "In 16 polar cells VASP, along our DFT code's patterns of shifts, differed on average by 2.9% in the ions' part of ε33, 3.7% in e33 and 0.6% in C33.", "In 3 doped hafnias, the standard deviation between two or three quasi-random arrangements was 0 to 2% in the monoclinic phase's mean static permittivity, 1 to 5% in the polar one's, 18 to 39% in the tetragonal one's and 7 to 43% in e33.", "In 5 doped zirconias, the standard deviation between two or three quasi-random arrangements was 0 to 1% in the monoclinic phase's mean static permittivity, 1 to 10% in the polar one's, 2 to 7% in the tetragonal one's and 3 to 32% in e33."], "doubts": ["Some of these results are doubtful; see the notes after them."], "phases": {"polar orthorhombic (Pca2₁)": {"mean_static_permittivity": {"r²SCAN+rVV10": 21.5, "r²SCAN": 22.4, "PBEsol": 22.7, "LDA": 21.5, "HSE06": 21.6}, "static_permittivity_11_22_33": {"r²SCAN+rVV10": [18.9, 23.5, 22.0], "r²SCAN": [19.5, 24.9, 22.7], "PBEsol": [20.0, 25.0, 23.1], "LDA": [19.1, 23.6, 21.9], "HSE06": [18.7, 24.0, 22.0]}, "mean_optical_permittivity": {"r²SCAN+rVV10": 4.87, "r²SCAN": 4.84, "PBEsol": 5.35, "LDA": 5.42, "HSE06": 4.52}, "e33_C_per_m2": {"r²SCAN+rVV10": -1.51, "r²SCAN": -1.39, "PBEsol": -1.47, "LDA": -1.59, "HSE06": -1.39}, "e31_C_per_m2": {"r²SCAN+rVV10": -1.52, "r²SCAN": -1.72, "PBEsol": -1.48, "LDA": -1.23, "HSE06": -1.75}, "e32_C_per_m2": {"r²SCAN+rVV10": -1.26, "r²SCAN": -1.18, "PBEsol": -1.24, "LDA": -1.25, "HSE06": -1.12}, "e15_C_per_m2": {"r²SCAN+rVV10": -0.27, "r²SCAN": -0.33, "PBEsol": -0.26, "LDA": -0.19, "HSE06": -0.35}, "e24_C_per_m2": {"r²SCAN+rVV10": 0.8, "r²SCAN": 0.9, "PBEsol": 0.78, "LDA": 0.79, "HSE06": 0.85}, "d33_pm_per_V": {"r²SCAN+rVV10": -2.7, "r²SCAN": -2.2, "PBEsol": -2.7, "LDA": -3.1, "HSE06": -2.3}, "d31_pm_per_V": {"r²SCAN+rVV10": -2.7, "r²SCAN": -3.8, "PBEsol": -2.7, "LDA": -1.4, "HSE06": -4.2}, "d32_pm_per_V": {"r²SCAN+rVV10": -1.2, "r²SCAN": -0.9, "PBEsol": -1.2, "LDA": -1.4, "HSE06": -0.7}, "d15_pm_per_V": {"r²SCAN+rVV10": -3.0, "r²SCAN": -4.0, "PBEsol": -3.1, "LDA": -2.0, "HSE06": -4.4}, "d24_pm_per_V": {"r²SCAN+rVV10": 8.6, "r²SCAN": 10.5, "PBEsol": 8.9, "LDA": 8.4, "HSE06": 10.0}, "d33f_pm_per_V": {"r²SCAN+rVV10": -3.85, "r²SCAN": -3.52, "PBEsol": -3.91, "LDA": -4.1, "HSE06": -3.51}, "C11_C22_C33_GPa": {"r²SCAN+rVV10": [385, 406, 393], "r²SCAN": [358, 396, 393], "PBEsol": [370, 389, 375], "LDA": [408, 410, 389], "HSE06": [349, 397, 396]}, "C23_C13_C12_GPa": {"r²SCAN+rVV10": [136, 114, 151], "r²SCAN": [132, 103, 136], "PBEsol": [133, 114, 149], "LDA": [143, 131, 168], "HSE06": [129, 96, 131]}, "C44_C55_C66_GPa": {"r²SCAN+rVV10": [95, 90, 128], "r²SCAN": [91, 83, 119], "PBEsol": [89, 84, 123], "LDA": [94, 93, 134], "HSE06": [92, 80, 117]}, "Hill_bulk_and_shear_moduli_GPa": {"r²SCAN+rVV10": [220, 113], "r²SCAN": [208, 108], "PBEsol": [213, 106], "LDA": [232, 114], "HSE06": [204, 107]}, "gap_eV": {"r²SCAN+rVV10": 1.73, "r²SCAN": 1.75, "PBEsol": 1.34, "LDA": 1.24, "HSE06": 2.44}, "lattice_constants_A": {"r²SCAN+rVV10": [5.233, 5.0, 5.015], "r²SCAN": [5.25, 5.012, 5.031], "PBEsol": [5.229, 5.0, 5.014], "LDA": [5.181, 4.961, 4.969], "HSE06": [5.249, 5.015, 5.035]}, "what_explains_them_in_r²SCAN+rVV10": {"volume_per_cation_site_A3": 32.81, "density_g_per_cm3": 10.391, "by_element": {"Si": {"coordination": 5.4, "bond_A": 1.809, "bader_charge_e": 3.3, "mean_born_charge_e": 4.3, "shift_against_O_pm_per_MV_per_cm": 0.4, "shift_against_O_pm_per_percent_of_strain": 0.1}, "Hf": {"coordination": 6.6, "bond_A": 2.127, "bader_charge_e": 2.69, "mean_born_charge_e": 5.14, "shift_against_O_pm_per_MV_per_cm": 0.7, "shift_against_O_pm_per_percent_of_strain": -1.1}, "O": {"coordination": 3.3, "bond_A": 2.107, "bader_charge_e": -1.38, "mean_born_charge_e": -2.6}}, "largest_shear_stress_that_the_held_shape_leaves_GPa": 1.4, "anions'_mean_polar_shift_A": 0.274, "vacancies'_and_guest_anions'_sites": [{"what": "anion vacancy", "bonded_sites": ["Hf", "Hf", "Hf", "Si"], "nearest_dopant_A": 2.2}], "effective_polar_frequency_per_cm": 310, "ions'_part_of_the_permittivity_33": {"linear": 17.2, "between fields of ±1 MV/cm": 17.2}, "with_the_ions_clamped": {"e33_C_per_m2": 0.59, "C33_GPa": 453}, "ions'_part_of_e33_C_per_m2": {"linear": -2.1, "between strains of ±0.5%": -2.1}}}, "tetragonal (P4₂/nmc)": {"mean_static_permittivity": {"r²SCAN+rVV10": 61.5, "r²SCAN": 33.0, "PBEsol": 69.2, "LDA": 42.0, "HSE06": 29.5}, "static_permittivity's_principal_values": {"r²SCAN+rVV10": [19.3, 76.0, 89.1], "r²SCAN": [18.3, 36.0, 44.8], "PBEsol": [20.9, 77.7, 108.9], "LDA": [21.3, 50.1, 54.6], "HSE06": [18.3, 32.2, 38.0]}, "mean_optical_permittivity": {"r²SCAN+rVV10": 4.87, "r²SCAN": 4.8, "PBEsol": 5.3, "LDA": 5.36, "HSE06": 4.51}, "gap_eV": {"r²SCAN+rVV10": 1.83, "r²SCAN": 1.91, "PBEsol": 1.49, "LDA": 1.46, "HSE06": 2.59}, "lattice_constants_A": {"r²SCAN+rVV10": [5.169, 5.039, 5.04], "r²SCAN": [5.203, 5.068, 5.05], "PBEsol": [5.161, 5.038, 5.04], "LDA": [5.077, 4.997, 4.996], "HSE06": [5.196, 5.072, 5.052]}, "share_of_Hf_and_Zr_with_eight_bonds_of_those_that_vacancies_allow": {"r²SCAN+rVV10": 0.85, "r²SCAN": 0.44, "PBEsol": 0.85, "LDA": 1.0, "HSE06": 0.44}, "no_value": {"r²SCAN+rVV10": "It's unstable against some strain, so nothing that rests on its stiffness is given."}, "what_explains_them_in_r²SCAN+rVV10": {"volume_per_cation_site_A3": 32.82, "density_g_per_cm3": 10.387, "by_element": {"Si": {"coordination": 4.0, "bond_A": 1.671, "bader_charge_e": 3.3, "mean_born_charge_e": 3.76, "shift_against_O_pm_per_MV_per_cm": 0.31}, "Hf": {"coordination": 6.4, "bond_A": 2.129, "bader_charge_e": 2.7, "mean_born_charge_e": 5.2, "shift_against_O_pm_per_MV_per_cm": 4.53}, "O": {"coordination": 3.1, "bond_A": 2.099, "bader_charge_e": -1.38, "mean_born_charge_e": -2.62}}, "largest_shear_stress_that_the_held_shape_leaves_GPa": 0.5, "anions'_mean_tetragonal_shift_along_a_b_c_A": [0.29, 0.06, 0.05], "vacancies'_and_guest_anions'_sites": [{"what": "anion vacancy", "bonded_sites": ["Hf", "Hf", "Hf", "Hf"], "nearest_dopant_A": 4.1}], "effective_polar_frequency_per_cm": 167, "ions'_part_of_the_permittivity_33": {"linear": 79.9, "between fields of ±1 MV/cm": 104.9}}}, "monoclinic (P2₁/c)": {"mean_static_permittivity": {"r²SCAN+rVV10": 17.4, "r²SCAN": 17.8, "PBEsol": 18.4, "LDA": 17.6, "HSE06": 17.2}, "static_permittivity's_principal_values": {"r²SCAN+rVV10": [14.2, 17.7, 20.3], "r²SCAN": [14.6, 18.0, 20.9], "PBEsol": [15.0, 18.7, 21.6], "LDA": [14.3, 18.0, 20.6], "HSE06": [14.3, 17.3, 20.0]}, "mean_optical_permittivity": {"r²SCAN+rVV10": 4.67, "r²SCAN": 4.64, "PBEsol": 5.07, "LDA": 5.11, "HSE06": 4.34}, "Hill_bulk_and_shear_moduli_GPa": {"r²SCAN+rVV10": [197, 96]}, "gap_eV": {"r²SCAN+rVV10": 2.45, "r²SCAN": 2.47, "PBEsol": 2.08, "LDA": 2.01, "HSE06": 3.16}, "lattice_constants_A": {"r²SCAN+rVV10": [5.289, 5.11, 5.157], "r²SCAN": [5.317, 5.132, 5.158], "PBEsol": [5.29, 5.111, 5.157], "LDA": [5.234, 5.061, 5.123], "HSE06": [5.321, 5.144, 5.152]}, "what_explains_them_in_r²SCAN+rVV10": {"angles_deg": [90.0, 90.0, 99.6], "volume_per_cation_site_A3": 34.36, "density_g_per_cm3": 9.92, "by_element": {"Si": {"coordination": 3.0, "bond_A": 1.722, "bader_charge_e": 1.95, "mean_born_charge_e": 3.12, "shift_against_O_pm_per_MV_per_cm": 0.31}, "Hf": {"coordination": 6.6, "bond_A": 2.121, "bader_charge_e": 2.72, "mean_born_charge_e": 5.15, "shift_against_O_pm_per_MV_per_cm": 0.5}, "O": {"coordination": 3.3, "bond_A": 2.108, "bader_charge_e": -1.37, "mean_born_charge_e": -2.59}}, "largest_shear_stress_that_the_held_shape_leaves_GPa": 1.3, "vacancies'_and_guest_anions'_sites": [{"what": "anion vacancy", "bonded_sites": ["Hf", "Hf", "Hf", "Si"], "nearest_dopant_A": 2.1}], "effective_polar_frequency_per_cm": 347, "ions'_part_of_the_permittivity_33": {"linear": 13.2, "between fields of ±1 MV/cm": 13.2}}}}, "changes": {"from": "HfO2 with Si on 3.12% of the cation sites, stress-free", "the polar phase's mean static permittivity": {"r²SCAN+rVV10": -0.8, "r²SCAN": -0.4, "PBEsol": -0.7, "LDA": -0.4, "HSE06": -0.3, "methods_agree_on_the_sign": "yes"}, "the polar phase's e33, in C/m²": {"r²SCAN+rVV10": 0.0, "r²SCAN": 0.07, "PBEsol": 0.0, "LDA": -0.03, "HSE06": 0.13, "methods_agree_on_the_sign": "no"}, "the polar phase's d33 with its plane clamped, in pm/V": {"r²SCAN+rVV10": -0.11, "r²SCAN": 0.15, "PBEsol": -0.11, "LDA": -0.23, "HSE06": 0.28, "methods_agree_on_the_sign": "no"}, "the tetragonal phase's mean static permittivity": {"r²SCAN+rVV10": -6.3, "r²SCAN": 8.2, "PBEsol": -0.4, "LDA": -2.1, "HSE06": 3.4, "methods_agree_on_the_sign": "no", "note": "In at least one method the other case's tetragonal cell is far from its pure phase and is stable only as it's held."}, "the monoclinic phase's mean static permittivity": {"r²SCAN+rVV10": 0.1, "r²SCAN": 0.4, "PBEsol": -0.1, "LDA": -0.1, "HSE06": 0.4, "methods_agree_on_the_sign": "too close to tell"}}, "r²SCAN+rVV10_structure_of_the_polar_phase": {"cell_A": [[10.465, 0.0, 0.0], [0.0, 10.0, 0.0], [0.0, 0.0, 10.031]], "fractional_positions": {"Si": "0.9699 0.0092 0.9883", "Hf": "0.9824 0.9889 0.5037; 0.0152 0.7673 0.7666; 0.0269 0.7622 0.2444; 0.9844 0.4920 0.0014; 0.9875 0.4970 0.4971; 0.0149 0.2588 0.7490; 0.0163 0.2533 0.2488; 0.7632 0.9909 0.7538; 0.7777 0.9924 0.2423; 0.7291 0.7492 0.9896; 0.7343 0.7606 0.4997; 0.7673 0.4906 0.7459; 0.7691 0.4907 0.2527; 0.7337 0.2604 0.9983; 0.7368 0.2572 0.4983; 0.4855 0.9914 0.9992; 0.4847 0.9900 0.4977; 0.5096 0.7580 0.7473; 0.5206 0.7562 0.2514; 0.4806 0.4870 0.0023; 0.4841 0.4907 0.4994; 0.5149 0.2606 0.7477; 0.5180 0.2561 0.2514; 0.2659 0.9953 0.7531; 0.2662 0.9825 0.2501; 0.2374 0.7626 0.0122; 0.2310 0.7581 0.5062; 0.2628 0.4951 0.7524; 0.2655 0.4879 0.2515; 0.2316 0.2508 0.9988; 0.2329 0.2569 0.4993", "O": "0.8634 0.8650 0.8875; 0.8809 0.8535 0.6308; 0.8685 0.8535 0.3708; 0.9376 0.8995 0.1227; 0.9275 0.5966 0.8261; 0.8158 0.5887 0.5661; 0.9377 0.5883 0.3163; 0.8203 0.5966 0.0757; 0.8661 0.3570 0.8732; 0.8851 0.3572 0.6233; 0.8687 0.3543 0.3741; 0.8834 0.3536 0.1228; 0.9377 0.0878 0.8322; 0.8188 0.0910 0.5779; 0.9327 0.0937 0.3303; 0.8227 0.0874 0.0540; 0.6112 0.8927 0.8722; 0.6320 0.8967 0.6247; 0.6199 0.8957 0.3727; 0.6497 0.8863 0.1221; 0.6805 0.6605 0.8127; 0.5647 0.6625 0.5666; 0.6845 0.6578 0.3217; 0.5649 0.6573 0.0668; 0.6156 0.3957 0.8742; 0.6339 0.3945 0.6236; 0.6182 0.3925 0.3755; 0.6338 0.3953 0.1249; 0.6837 0.1624 0.8169; 0.5662 0.1616 0.5648; 0.6899 0.1590 0.3141; 0.5698 0.1575 0.0700; 0.3615 0.8582 0.8755; 0.3805 0.8569 0.6256; 0.3685 0.8491 0.3761; 0.3935 0.8550 0.1245; 0.4314 0.5894 0.8217; 0.3179 0.5915 0.5730; 0.4353 0.5855 0.3169; 0.3148 0.5865 0.0730; 0.3631 0.3545 0.8763; 0.3822 0.3566 0.6258; 0.3675 0.3531 0.3761; 0.3827 0.3478 0.1256; 0.4346 0.0915 0.8199; 0.3168 0.0887 0.5698; 0.4371 0.0851 0.3159; 0.3127 0.0813 0.0652; 0.0995 0.9092 0.9105; 0.1296 0.8977 0.6373; 0.1198 0.8983 0.3763; 0.1807 0.6683 0.8221; 0.0644 0.6638 0.5784; 0.1827 0.6513 0.3332; 0.0696 0.6601 0.0705; 0.1134 0.3968 0.8738; 0.1340 0.3955 0.6240; 0.1161 0.3894 0.3735; 0.1324 0.3852 0.1226; 0.1846 0.1656 0.8146; 0.0663 0.1586 0.5706; 0.1849 0.1580 0.3148; 0.0601 0.1357 0.0624"}}, "notes_on_the_results": {"doubts": ["In r²SCAN and HSE06 the tetragonal cell has distorted with the cell's own period, and only 44% of the Hf and Zr that could have eight bonds keep them. That can halve its permittivity. The other methods are in a less distorted form.", "In r²SCAN+rVV10 the tetragonal cell would deform if it were wholly free, so its permittivity is only that of a held cell. The other methods weren't tested for that.", "The tetragonal phase's ions don't respond linearly to fields of ±1 MV/cm in r²SCAN+rVV10, so its linear values may hold only for much smaller ones.", "The methods disagree widely on the tetragonal phase's mean static permittivity: from 29.5 to 69.2."]}, "run_times": ["one phase's search with PET-MAD, and its r²SCAN+rVV10 relaxations in our DFT code, 3 runs (96 atoms): 312 to 405 s each on 4 vCPUs (AMD EPYC).", "one phase's search with PET-MAD, and its r²SCAN+rVV10 relaxations in our DFT code, 3 runs (96 atoms): 170 to 562 s each on 8 vCPUs (AMD EPYC).", "r²SCAN+rVV10 single points in our DFT code with a vacancy on each distinct site, and relaxations with steps from PET-MAD, 3 runs (95 atoms): 1,628 to 3,335 s each on 8 vCPUs (AMD EPYC).", "r²SCAN+rVV10 relaxations and responses to fields and strains, for 3 phases, in our DFT code (95 atoms): 249 s on one H200.", "the phases relaxed again in r²SCAN, in our DFT code, with steps from PET-MAD (95 atoms): 580 s on 8 vCPUs (AMD EPYC).", "r²SCAN relaxations and responses to fields and strains, for 3 phases, in our DFT code (95 atoms): 129 s on one H200.", "the phases relaxed again in PBEsol, in our DFT code, with steps from PET-MAD (95 atoms): 331 s on 8 vCPUs (AMD EPYC).", "PBEsol relaxations and responses to fields and strains, for 3 phases, in our DFT code (95 atoms): 107 s on one H200.", "the phases relaxed again in LDA, in our DFT code, with steps from PET-MAD (95 atoms): 409 s on 8 vCPUs (AMD EPYC).", "LDA relaxations and responses to fields and strains, for 3 phases, in our DFT code (95 atoms): 103 s on one H200.", "HSE06 relaxations and responses to fields and strains, for 3 phases, in our DFT code (95 atoms): 555 s on one H200."]}